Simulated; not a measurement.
{"material": "amorphous Hf₀.₇Al₀.₃O₁.₈₅ on monolayer MoS₂", "family": "amorphous insulators on monolayer channels", "design": {"channel": "MoS2", "host": "Hf", "guest": "Al", "share": 0.3, "nitrogen": 0}, "what": "one cell of amorphous Hf₀.₇Al₀.₃O₁.₈₅", "formula": "Al12Hf28O74", "method": "Quenched from the melt with the learned potential PET-MAD, which also gave the vibrations, and relaxed with its cell in r²SCAN (our DFT code). The gap with vibrations is from one snapshot, so its difference from the gap at rest is noisy. A gap is at Γ. It passes over one filled level for every 20 anions, and up to as many empty ones that are spread over fewer than ten atoms. The optical permittivity is from r²SCAN in VASP.", "check_against_measurements": {"summary": "This method failed its check, against 20 barriers for holes by photoemission on MoS₂ and WS₂ of one or more layers. A change of insulator was 1.31 eV off (root mean square), where 0.5 was allowed and predicting no change gives 1.28. The values were 1.0 eV off, and the worst, one each of TiO₂ and ZnO, 2.5 eV. Three changes of channel on silica were 0.95 eV off, against 0.57. Six conduction edges by internal photoemission were from 0.4 eV too low to 1.4 eV too high. These figures are from before hydrogen was tethered to the anions in the melt. The channel's gap, which the barrier for electrons subtracts, is unchecked, as are the density, the permittivity and the bonds.", "properties": {}}, "caveats": ["By our own rule, a cell is partly crystallised if its cations' strongest Bragg peak is over half a perfect crystal's. Glassy ones have 0.15 to 0.4 of it, and some lie between.", "The hybrid's gaps of these glasses can miss those of real films by about 2 eV either way. Silica's is 9.9 eV against a measured 8.9 (Afanas'ev and Stesmans, 2000)."], "quench_ps": 13.8, "partly_crystallised": false, "density_g_cm3": 7.377, "optical_permittivity_zz": 3.629, "gap_ev": {"r2scan": 4.554, "hse06": 5.619, "dielectric_dependent_pbe0": 6.608, "dielectric_dependent_pbe0_with_vibrations": 6.356}, "cations": {"Al": {"anions_around": 4.667, "median_bond_angstrom": 1.821}, "Hf": {"anions_around": 6.143, "median_bond_angstrom": 2.101}}, "largest_force_left_ev_angstrom": 0.032, "structure_from_learned_potential": {"lattice_angstrom": [[11.328, 0.0, 0.0], [0.0, 11.328, 0.0], [0.0, 0.0, 11.328]], "sites_fractional": [["O", 0.1511, 0.259, 0.7849], ["Al", 0.4042, 0.114, 0.6431], ["O", 0.3275, 0.2748, 0.9456], ["O", 0.6177, 0.0397, 0.1487], ["Hf", 0.0448, 0.8204, 0.8235], ["O", 0.5589, 0.3338, 0.0868], ["Hf", 0.0308, 0.3477, 0.6697], ["O", 0.6948, 0.3704, 0.832], ["Hf", 0.3728, 0.5567, 0.1942], ["O", 0.3424, 0.9736, 0.3331], ["O", 0.4767, 0.4258, 0.3043], ["Hf", 0.5244, 0.5224, 0.4559], ["O", 0.6553, 0.206, 0.6343], ["Hf", 0.7813, 0.103, 0.6978], ["O", 0.5679, 0.5206, 0.631], ["O", 0.0372, 0.3069, 0.2768], ["Hf", 0.7026, 0.8027, 0.3435], ["Hf", 0.6445, 0.3685, 0.2585], ["O", 0.7848, 0.6274, 0.632], ["Hf", 0.9177, 0.5933, 0.7501], ["O", 0.8863, 0.783, 0.7549], ["O", 0.3047, 0.9642, 0.0784], ["O", 0.9208, 0.0966, 0.3276], ["O", 0.4753, 0.7168, 0.9051], ["O", 0.4674, 0.8172, 0.1121], ["Hf", 0.849, 0.7206, 0.0574], ["O", 0.7027, 0.7432, 0.1635], ["O", 0.7378, 0.4888, 0.173], ["Hf", 0.1229, 0.5866, 0.0281], ["O", 0.462, 0.9643, 0.6432], ["O", 0.2622, 0.0613, 0.6708], ["Hf", 0.5735, 0.347, 0.6919], ["O", 0.6473, 0.8406, 0.953], ["O", 0.8262, 0.3781, 0.0137], ["O", 0.9371, 0.5017, 0.3424], ["O", 0.6, 0.2041, 0.3282], ["O", 0.1741, 0.7887, 0.3352], ["Al", 0.5861, 0.7178, 0.046], ["Hf", 0.7438, 0.8054, 0.6459], ["O", 0.0566, 0.0187, 0.0454], ["O", 0.4599, 0.4555, 0.8173], ["Hf", 0.0337, 0.6587, 0.3038], ["Hf", 0.9129, 0.4121, 0.1817], ["O", 0.1269, 0.0144, 0.4772], ["Al", 0.18, 0.3314, 0.2141], ["Al", 0.9436, 0.0698, 0.9473], ["Hf", 0.0698, 0.1677, 0.3841], ["O", 0.5796, 0.7545, 0.6959], ["O", 0.9685, 0.658, 0.9246], ["O", 0.4685, 0.3542, 0.515], ["O", 0.4104, 0.1637, 0.19], ["Al", 0.8566, 0.3132, 0.8715], ["O", 0.546, 0.9062, 0.3505], ["O", 0.7999, 0.2814, 0.2438], ["Hf", 0.6999, 0.0029, 0.9946], ["Al", 0.4086, 0.2787, 0.0814], ["O", 0.3896, 0.6285, 0.3698], ["O", 0.9064, 0.0254, 0.609], ["O", 0.1565, 0.624, 0.4803], ["Al", 0.2729, 0.7143, 0.433], ["Al", 0.2974, 0.9037, 0.6697], ["O", 0.7283, 0.8822, 0.4983], ["Hf", 0.8178, 0.5563, 0.4664], ["Hf", 0.3046, 0.367, 0.7905], ["O", 0.1242, 0.0228, 0.2556], ["O", 0.141, 0.8739, 0.6819], ["O", 0.6868, 0.4358, 0.4221], ["O", 0.9784, 0.7933, 0.1926], ["O", 0.1544, 0.7722, 0.9578], ["O", 0.427, 0.1115, 0.4882], ["O", 0.9555, 0.4327, 0.8208], ["O", 0.8717, 0.8933, 0.0082], ["Hf", 0.4214, 0.2459, 0.3749], ["Al", 0.1872, 0.0557, 0.115], ["O", 0.8894, 0.2463, 0.7257], ["O", 0.0573, 0.216, 0.5533], ["O", 0.1954, 0.4369, 0.6573], ["O", 0.9767, 0.2236, 0.9446], ["O", 0.8368, 0.089, 0.1022], ["Hf", 0.0764, 0.0481, 0.6507], ["O", 0.7154, 0.6233, 0.9644], ["Al", 0.1973, 0.9361, 0.366], ["Al", 0.4409, 0.949, 0.4632], ["O", 0.6465, 0.6508, 0.4268], ["Hf", 0.6675, 0.4566, 0.0011], ["O", 0.0167, 0.001, 0.8212], ["Hf", 0.9513, 0.9664, 0.1865], ["O", 0.3267, 0.8418, 0.5169], ["O", 0.6932, 0.9503, 0.7391], ["O", 0.9461, 0.4851, 0.5919], ["O", 0.1845, 0.2081, 0.1098], ["Hf", 0.4735, 0.6224, 0.75], ["O", 0.7922, 0.9356, 0.2685], ["O", 0.1742, 0.5759, 0.218], ["Hf", 0.455, 0.9791, 0.1937], ["O", 0.1944, 0.4676, 0.9072], ["O", 0.0794, 0.6534, 0.7236], ["O", 0.4248, 0.2462, 0.7195], ["O", 0.3284, 0.639, 0.6621], ["Hf", 0.5342, 0.8953, 0.8133], ["O", 0.3158, 0.3927, 0.1529], ["O", 0.3472, 0.8725, 0.8181], ["Al", 0.1827, 0.5891, 0.6275], ["O", 0.0778, 0.4105, 0.0901], ["O", 0.9586, 0.5912, 0.1361], ["Hf", 0.7467, 0.1118, 0.2618], ["O", 0.2982, 0.6396, 0.0524], ["O", 0.523, 0.5764, 0.1009], ["O", 0.2425, 0.2585, 0.3479], ["Hf", 0.1329, 0.2971, 0.9626], ["O", 0.5487, 0.0413, 0.908], ["O", 0.798, 0.1061, 0.8805], ["Hf", 0.3285, 0.8039, 0.9868], ["O", 0.8726, 0.71, 0.3934]]}, "structure_after_r2scan": {"lattice_angstrom": [[11.209, 0.176, -0.363], [0.176, 11.547, -0.189], [-0.363, -0.189, 11.332]], "sites_fractional": [["O", 0.145, 0.2612, 0.7826], ["Al", 0.4061, 0.1196, 0.6388], ["O", 0.33, 0.2715, 0.9462], ["O", 0.6169, 0.0324, 0.1503], ["Hf", 0.0585, 0.8322, 0.7973], ["O", 0.5585, 0.3339, 0.0891], ["Hf", 0.0215, 0.3443, 0.6695], ["O", 0.6883, 0.3744, 0.8346], ["Hf", 0.3687, 0.554, 0.2002], ["O", 0.3439, 0.9695, 0.3274], ["O", 0.4797, 0.4275, 0.3078], ["Hf", 0.5339, 0.5286, 0.4592], ["O", 0.6387, 0.1982, 0.6443], ["Hf", 0.7764, 0.099, 0.698], ["O", 0.5662, 0.5273, 0.637], ["O", 0.0407, 0.3004, 0.2699], ["Hf", 0.7126, 0.8049, 0.3471], ["Hf", 0.6482, 0.3681, 0.2621], ["O", 0.7886, 0.6225, 0.6377], ["Hf", 0.9286, 0.5976, 0.7566], ["O", 0.8901, 0.7843, 0.7611], ["O", 0.3056, 0.9658, 0.0705], ["O", 0.9298, 0.0978, 0.3247], ["O", 0.4595, 0.6922, 0.9109], ["O", 0.4656, 0.8137, 0.117], ["Hf", 0.8463, 0.7125, 0.0649], ["O", 0.7029, 0.7401, 0.1688], ["O", 0.734, 0.485, 0.1791], ["Hf", 0.1152, 0.5744, 0.0385], ["O", 0.4661, 0.9724, 0.6375], ["O", 0.2669, 0.067, 0.6716], ["Hf", 0.5637, 0.3507, 0.6884], ["O", 0.6224, 0.845, 0.9565], ["O", 0.8256, 0.3844, 0.0143], ["O", 0.9409, 0.4981, 0.3466], ["O", 0.6093, 0.2093, 0.3354], ["O", 0.1755, 0.7815, 0.3472], ["Al", 0.579, 0.7133, 0.0492], ["Hf", 0.7358, 0.7947, 0.6533], ["O", 0.044, 0.0155, 0.0401], ["O", 0.4486, 0.4632, 0.805], ["Hf", 0.0378, 0.6551, 0.3107], ["Hf", 0.9122, 0.4074, 0.1855], ["O", 0.1356, 0.0172, 0.4707], ["Al", 0.1831, 0.3249, 0.2133], ["Al", 0.9574, 0.0823, 0.9274], ["Hf", 0.0812, 0.1666, 0.3776], ["O", 0.5709, 0.7548, 0.7033], ["O", 0.9697, 0.6475, 0.9354], ["O", 0.4801, 0.3595, 0.515], ["O", 0.4168, 0.165, 0.1943], ["Al", 0.8515, 0.3269, 0.868], ["O", 0.5546, 0.9122, 0.3551], ["O", 0.802, 0.2794, 0.2442], ["Hf", 0.7035, 0.0013, 0.9981], ["Al", 0.4114, 0.275, 0.0863], ["O", 0.3891, 0.6262, 0.3774], ["O", 0.9032, 0.0403, 0.5998], ["O", 0.1458, 0.6186, 0.4721], ["Al", 0.276, 0.7068, 0.4563], ["Al", 0.301, 0.9123, 0.6606], ["O", 0.7376, 0.8727, 0.511], ["Hf", 0.8268, 0.5592, 0.4664], ["Hf", 0.3022, 0.3668, 0.7962], ["O", 0.1269, 0.0128, 0.2487], ["O", 0.1435, 0.8812, 0.6589], ["O", 0.6966, 0.4402, 0.4276], ["O", 0.9804, 0.7875, 0.1949], ["O", 0.1546, 0.7971, 0.9393], ["O", 0.4273, 0.1155, 0.4846], ["O", 0.9505, 0.4352, 0.8182], ["O", 0.8514, 0.8817, 0.0273], ["Hf", 0.4318, 0.2474, 0.3758], ["Al", 0.1818, 0.0491, 0.1106], ["O", 0.878, 0.2497, 0.7238], ["O", 0.0545, 0.219, 0.5457], ["O", 0.1906, 0.4364, 0.6628], ["O", 0.9762, 0.2315, 0.9396], ["O", 0.8276, 0.0879, 0.1109], ["Hf", 0.0771, 0.0564, 0.6367], ["O", 0.7025, 0.6216, 0.9722], ["Al", 0.2035, 0.9273, 0.3649], ["Al", 0.4449, 0.9531, 0.4608], ["O", 0.6511, 0.655, 0.4287], ["Hf", 0.6583, 0.4582, 0.0067], ["O", 0.0303, 0.0108, 0.8081], ["Hf", 0.9477, 0.9595, 0.1822], ["O", 0.3316, 0.8498, 0.5122], ["O", 0.6968, 0.9457, 0.7397], ["O", 0.9608, 0.493, 0.5937], ["O", 0.1848, 0.2, 0.1058], ["Hf", 0.4618, 0.6301, 0.7431], ["O", 0.7995, 0.936, 0.2815], ["O", 0.1766, 0.5671, 0.2239], ["Hf", 0.4569, 0.9763, 0.194], ["O", 0.191, 0.4633, 0.9159], ["O", 0.0878, 0.6586, 0.7226], ["O", 0.4162, 0.2542, 0.712], ["O", 0.3203, 0.6434, 0.6253], ["Hf", 0.5346, 0.9106, 0.8081], ["O", 0.3139, 0.388, 0.153], ["O", 0.3541, 0.8651, 0.8055], ["Al", 0.1712, 0.5798, 0.618], ["O", 0.0768, 0.4057, 0.0921], ["O", 0.9544, 0.5832, 0.1446], ["Hf", 0.7507, 0.1113, 0.2671], ["O", 0.2806, 0.6504, 0.064], ["O", 0.5159, 0.5754, 0.1077], ["O", 0.2494, 0.2577, 0.347], ["Hf", 0.1375, 0.2975, 0.9627], ["O", 0.557, 0.0563, 0.8969], ["O", 0.8054, 0.0911, 0.8794], ["Hf", 0.3279, 0.7983, 0.9834], ["O", 0.8777, 0.7076, 0.3947]]}, "run_times": ["r²SCAN and HSE06 on the channel in our DFT code, 2 runs (3 to 12 atoms): 8 to 30 s each on 16 vCPUs (AMD EPYC, Intel Xeon).", "melt, quench and vibrations of the glass with PET-MAD, 6 runs (114 atoms): 2,317 to 2,909 s each on 4 vCPUs (AMD EPYC).", "r²SCAN relaxation of the glass in our DFT code, 6 runs (114 atoms): 196 to 564 s each on 16 vCPUs (AMD EPYC, Intel Xeon).", "levels of the glass in our DFT code, once with HSE06 and twice with dielectric-dependent PBE0, 6 runs (114 atoms): 466 to 752 s each on 16 vCPUs (AMD EPYC).", "melt and quench of the film with PET-MAD, 16 runs (126 atoms): 945 to 2,497 s each on 4 vCPUs (AMD EPYC, Intel Xeon).", "relaxation of the sheet on the film with PET-MAD and D3, 16 runs (162 atoms): 515 to 1,182 s each on 4 vCPUs (AMD EPYC).", "r²SCAN+rVV10 relaxation of the stack in our DFT code, 16 runs (162 atoms): 81 to 171 s each on 16 vCPUs (AMD EPYC, Intel Xeon)."]}